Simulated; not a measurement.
{"formula": "CaGeO3", "space_group": "C2/c", "property": "refractive index and optical absorption", "method": {"name": "r²SCAN by independent particles, moved to HSE06's gap, without excitons, local fields, phonons or spin–orbit coupling", "program": "dft", "known_error": "In our tests on 54 crystals with direct gaps over 1.2 eV, it missed the refractive index measured below the gap by 3% on average, while Abbe numbers were about a quarter too high, and absorption near the edge was often only half the measured."}, "notes": ["The remaining notes are on the crystal's structure and ground state.", "The gap in r²SCAN is typically 20 to 30% too narrow, by our tests."], "structure": {"cell": {"a": 11.96, "b": 6.927, "c": 10.952, "beta": 110.77}, "sites": [["Ca", "4c", 0.25, 0.25, 0], ["Ca", "8f", 0.0858, 0.2445, 0.4993], ["Ge", "4e", 0, 0.854, 0.25], ["Ge", "8f", 0.1345, 0.4468, 0.2451], ["O", "4e", 0, 0.3375, 0.25], ["O", "8f", 0.0534, 0.0539, 0.9045], ["O", "8f", 0.1223, 0.2953, 0.7483], ["O", "8f", 0.1249, 0.4043, 0.0869], ["O", "8f", 0.233, 0.3988, 0.3985]], "relaxed_in": "r²SCAN", "starting_structure": "a calculated one from the Alexandria database"}, "values": {"refractive_index_at_long_wavelengths": 1.71, "electronic_permittivity": 2.93, "refractive_index_at_589_nm": 1.73, "refractive_index_at_589_nm_by_polarisation": {"along b": 1.7, "along a": 1.7, "perpendicular to the ab plane": 1.8}, "birefringence_at_long_wavelengths": 0.095, "birefringence_at_589_nm": 0.101, "abbe_number": 48, "onset_of_direct_absorption_at_1_per_μm_eV": 5.48, "onset_above_band_gap_eV": 0.34, "onset_of_direct_absorption_at_10_per_μm_eV": 6.19, "direct_absorption_at_589_nm_per_μm": 0, "efficiency_of_an_ideal_solar_cell_0.5_μm_thick_by_direct_absorption_percent": 0.0}, "ground_state": {"method": "r²SCAN", "program": "dft", "energy_above_hull_meV_per_atom": 39, "magnetic_order": "none"}, "notes_on_the_results": {"notes": ["Every transition is moved up by 1.16 eV, which makes the least direct gap 5.19 eV, as in HSE06. The band gap in HSE06 is 5.14 eV, and without phonons nothing is absorbed between the two.", "The transition across r²SCAN's least direct gap, at Γ, is weak: its Kane energy 2|p|²/m is 0.01 eV, as a mean over polarisations. The first transition at that point whose mean Kane energy is 1 eV or more lies 0.30 eV higher.", "Some polarisation reaches 1 per μm at 5.43 eV, and at 5.85 eV all of them do, a spread of 0.42 eV. The first polarisation lies along a and the last perpendicular to the ab plane, 90° apart.", "Up to 12 eV, the mean ε₂, smoothed by 0.1 eV, has a peak of 3.8 at 10.2 eV.", "The onsets share the error of HSE06's gap. In our tests on crystals other than halides to which it gave 4 to 6 eV, HSE06 missed 14 measured band gaps by 0.4 eV on average, nearly always too narrow, and 28 edges of absorption by as much, either way.", "The remaining notes are on the crystal's structure and ground state.", "The crystal lies 39 meV per atom above another structure of this formula, one from the Materials Project in space group I4_1/a."]}, "run_times": {"this_property": ["HSE06 single point with band energies (30 atoms, 15 k-points, bands at 6 k-points): 23 s on 16 vCPUs (AMD EPYC).", "r²SCAN single point with independent-particle optics (30 atoms, 48 k-points, 247 bands, k·p interpolation between the k-points): 53 s on 16 vCPUs (AMD EPYC).", "r²SCAN single point with independent-particle optics (30 atoms, 48 k-points, 1 k-point for the optics, 82 empty bands): 19 s on 16 vCPUs (AMD EPYC).", "Together these used 25 vCPU-minutes."]}}